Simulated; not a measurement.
{"layers_of": "NO", "formula": "NO", "series": "Only the coverage changes.", "face": "CoSi₂(111)", "about": "Part of a network of reactions for the thermal atomic layer deposition of CoSi2 on itself. The slab was cut from the crystal at rev-vdW-DF2's lattice (a = 5.349 Å), and is 10.7 Å thick, with its lowest 50% of atoms held and Si outermost. In rev-vdW-DF2 it had the lowest surface energy of 18 endings of 9 low-index faces that aren't polar, each in its smallest cell, at chemical potentials midway between those of the film's equilibria with its two neighbouring solids. In rev-vdW-DF2's tests of this slab with Cl, CO and an adatom, a finer k-mesh than the energies' moved an energy of adsorption by up to 0.02 eV (1.6%), a wider cell (where the site was the same) by 0.01 eV (1.2%), and more held layers by 0.09 eV (7.5%), where the percentages are of those energies' mean size.", "method": "Plane-wave PAW DFT in our DFT code. rev-vdW-DF2 made the structures and vibrations, from starts that learned potentials proposed, and r²SCAN+rVV10, optB88-vdW and RPBE are single points on those structures. optB88-vdW is close kin to rev-vdW-DF2, so their agreement shows little. RPBE has no dispersion, so it binds large fragments too weakly, to the slab and to each other. A star marks what is adsorbed. Energies are electronic, with no zero-point energy unless they say so. PET-MAD ran with D3 dispersion. The slab is Co36Si72, with its lowest 54 atoms held, in a cell of 1.12 nm² by 27.5 Å, with a dipole correction. Its k-mesh is 2×2 shifted for structures and 3×3 shifted for energies, which are extrapolated from a Gaussian smearing of 0.2 eV. Each energy had a search for lower electronic states. rev-vdW-DF2's also tested for a magnet, and the other methods have spin only where it found one. Each layer is the lowest that was found with every copy whole and touching the slab, and with no atom of the slab over about 1.8 Å from its site. It has to repeat with the cell, so an order that doesn't fit is missed. Copies may not come within bonding distance, of about 1.25 single bonds, except by metal, Si or B atoms, or as bare P. Nothing here tests a layer against breaking up, or against a compound of the film.", "known_errors": ["Against 9 binding energies of H, O and small molecules on Ru, Rh and Ir, derived from measurements, the mean absolute error was 0.33 eV (29% of the mean size) in rev-vdW-DF2, 0.49 (43%) in r²SCAN+rVV10, 0.33 (29%) in optB88-vdW and 0.29 (25%) in RPBE. In rev-vdW-DF2, all of them were too strong. RPBE's error is mostly that of NH₃ and two alkanes, which it binds too weakly or not at all. In rev-vdW-DF2, 7 differences between them of over 0.2 eV (0.61 on average) were 25% off, and 100% had the right sign. So rev-vdW-DF2 missed our pass mark (0.2 eV and 25%, with differences under 50% off and 85% right in sign). Trends between faces are barely tested. No measured case had a halogen, a precursor or a large ligand, or was on Mo or a compound.", "Against the 7 densest layers seen in vacuum on Ru and Rh, the mean absolute error was 0.10 of a layer (17% of the mean size) in rev-vdW-DF2, 0.14 (23%) in r²SCAN+rVV10, 0.10 (17%) in optB88-vdW and 0.08 (14%) in RPBE. Ours end where one more molecule binds by under 30 kT, partly at assumed temperatures, and Cl's and Br's were 56% and 31% too dense in rev-vdW-DF2, though slow sticking may limit the measured ones. Against 2 measured falls of binding with coverage on Ru, the mean absolute error was 0.18 eV (41% of the mean size) in rev-vdW-DF2, 0.15 (34%) in r²SCAN+rVV10, 0.18 (40%) in optB88-vdW and 0.07 (16%) in RPBE. So rev-vdW-DF2 met our pass mark (20% in the layers, and 0.2 eV and 50% in the falls). No measured case was of a large ligand, or on Mo or a compound.", "For 42 random fragments and faces, a search twice as long from another seed differed by 0.010 eV a copy on average over 216 counts (4% of their mean change with coverage), and 0.24 at worst, where no atom of the slab had moved by over 0.8 Å. Where one had, it was 0.037 eV a copy on average over 69 counts (11% of their mean change with coverage), and 0.23 at worst.", "In 54 random cases with no spin in the narrower cells, VASP's r²SCAN+rVV10 gave the changes in a copy's mean energy with coverage within 0.011 eV of this program's on average (2.4% of their mean size), and 0.05 eV at worst."], "search": "At each count the learned potential PET-MAD began 48 to 96 relaxations, of ordered and random arrangements and of changes to the lowest. Another learned potential also ranked the lowest, with short anneals. DFT relaxed up to 4 of each count, and a lower one may exist.", "reaction": "NO(g) → NO*", "how_to_read": "A further copy's energy is the mean for those added since the row before. Structures have z from the clean slab's highest atom. Only the last listed copy vibrates, with everything else still, and it needn't be a typical one.", "clean_face_in_rev-vdW-DF2": {"sides_Å": [[11.35, 0.0], [-5.67, 9.83]], "repeats_of_its_smallest_cell": 9, "work_function_eV": 5.15, "highest_atoms_Å": "Si 0.03 2.17 -1.44; Si -1.86 5.44 -1.44; Si -3.75 8.72 -1.44; Si 3.81 2.17 -1.44; Si 1.92 5.44 -1.44; Si 0.03 8.72 -1.44; Si 7.59 2.17 -1.44; Si 5.70 5.44 -1.44; Si 3.81 8.72 -1.44; Co 1.92 1.08 -0.68; Co 0.03 4.35 -0.68; Co -1.86 7.63 -0.68; Co 5.70 1.08 -0.68; Co 3.81 4.35 -0.68; Co 1.92 7.63 -0.68; Co 9.48 1.08 -0.68; Co 7.59 4.35 -0.68; Co 5.70 7.63 -0.68; Si 11.37 -0.01 0.00; Si 9.48 3.26 0.00; Si 7.59 6.54 0.00; Si 3.80 -0.01 0.00; Si 1.91 3.26 0.00; Si 0.02 6.54 0.00; Si 7.59 -0.01 0.00; Si 5.70 3.26 0.00; Si 3.80 6.54 0.00"}, "layers": [{"copies": 1, "per_nm²": 0.9, "each_further_copy_eV": {"rev-vdW-DF2": -1.74, "r²SCAN+rVV10": -1.7, "optB88-vdW": -1.73, "RPBE": -1.03, "range": "0.71 eV, 46% of their mean size (0.04 eV without RPBE)", "signs": "agree"}, "in_rev-vdW-DF2": {"copies_by_their_bonds": {"N to 1 Co and 1 Si; O to 1 Si": 1}, "bonds_to_the_slab_Å": {"N–Co": "1.84", "N–Si": "1.84", "O–Si": "1.81"}, "mean_bader_charge_e": -1.57, "work_function_eV": 5.26, "largest_move_of_a_slab_atom_Å": 0.23, "the_last_copy's_wavenumbers_cm-1": "173 306 374 452 505 888", "structure_Å": "N -0.35 3.83 1.00; O 0.73 3.16 1.52"}}, {"copies": 4, "per_nm²": 3.6, "mean_of_all_copies_eV": {"rev-vdW-DF2": -1.92, "r²SCAN+rVV10": -1.89, "optB88-vdW": -1.95, "RPBE": -1.21}, "in_rev-vdW-DF2": {"copies_by_their_bonds": {"N to 1 Co and 1 Si; O to 1 Si": 2, "N to 1 Co and 2 Si; O to 1 Si": 2}, "bonds_to_the_slab_Å": {"N–Co": "1.83 to 1.95", "N–Si": "1.81 to 1.93", "O–Si": "1.75 to 1.78"}, "to_the_nearest_other_copy_Å": "2.92 to 3.03", "mean_bader_charge_e": -1.83, "work_function_eV": 5.57, "largest_move_of_a_slab_atom_Å": 0.86, "the_last_copy_is_bonded": "N to 1 Co and 2 Si; O to 1 Si", "the_last_copy's_wavenumbers_cm-1": "217 330 460 543 562 744", "structure_Å": "N 1.50 6.75 1.19; O 2.66 6.14 1.66; N -2.24 6.89 1.14; O -1.28 6.13 1.82; N 1.52 1.12 0.75; O 2.72 0.53 1.38; N 9.85 1.11 0.76; O 8.65 0.52 1.38"}}, {"copies": 6, "per_nm²": 5.4, "mean_of_all_copies_eV": {"rev-vdW-DF2": -1.91, "r²SCAN+rVV10": -1.88, "optB88-vdW": -1.96, "RPBE": -1.17}, "in_rev-vdW-DF2": {"copies_by_their_bonds": {"N to 1 Co and 2 Si; O to 1 Si": 3, "N to 1 Co and 1 Si; O to 1 Si": 2, "N to 1 Co and 1 Si": 1}, "bonds_to_the_slab_Å": {"N–Co": "1.83 to 2.00", "N–Si": "1.76 to 2.36", "O–Si": "1.69 to 1.75"}, "to_the_nearest_other_copy_Å": "2.69 to 3.53", "mean_bader_charge_e": -1.73, "work_function_eV": 5.85, "largest_move_of_a_slab_atom_Å": 1.11, "the_last_copy_is_bonded": "N to 1 Co and 2 Si; O to 1 Si", "the_last_copy's_wavenumbers_cm-1": "234 381 443 555 635 784", "structure_Å": "N 9.41 1.93 1.21; O 9.30 1.68 2.39; N 1.49 1.15 0.95; O 2.64 0.40 1.45; N 5.06 6.82 0.94; O 6.11 6.33 1.78; N 1.31 6.93 0.98; O 2.24 6.11 1.73; N -2.42 7.04 1.06; O -1.49 6.14 1.69; N 4.10 4.07 1.07; O 3.08 3.20 1.66"}}, {"copies": 9, "per_nm²": 8.1, "mean_of_all_copies_eV": {"rev-vdW-DF2": -2.06, "r²SCAN+rVV10": -2.06, "optB88-vdW": -2.14, "RPBE": -1.23}, "in_rev-vdW-DF2": {"copies_by_their_bonds": {"N to 1 Co and 2 Si; O to 1 Si": 6, "N to 1 Co and 1 Si; O to 1 Si": 3}, "bonds_to_the_slab_Å": {"N–Co": "1.87 to 2.17", "N–Si": "1.73 to 1.87", "O–Si": "1.67 to 1.76"}, "to_the_nearest_other_copy_Å": "2.80 to 2.91", "mean_bader_charge_e": -2.07, "work_function_eV": 5.96, "largest_move_of_a_slab_atom_Å": 1.37, "the_last_copy_is_bonded": "N to 1 Co and 1 Si; O to 1 Si", "the_last_copy's_wavenumbers_cm-1": "217 284 378 616 643 874", "structure_Å": "N -1.96 7.10 1.40; O -0.74 6.46 1.93; N 1.90 6.89 1.05; O 2.81 6.27 2.07; N 8.29 4.29 1.02; O 7.20 3.54 1.65; N 6.34 -0.56 0.12; O 5.38 -0.41 1.28; N 4.47 4.14 1.07; O 3.46 3.30 1.74; N 2.57 0.18 1.18; O 1.41 -0.38 1.85; N 9.97 0.41 1.02; O 8.98 -0.46 1.63; N 0.73 4.10 1.10; O -0.38 3.38 1.73; N 5.52 6.93 1.22; O 6.70 6.53 1.94"}}, {"copies": 11, "per_nm²": 9.9, "mean_of_all_copies_eV": {"rev-vdW-DF2": -1.95, "r²SCAN+rVV10": -1.99, "optB88-vdW": -2.0, "RPBE": -1.12}, "in_rev-vdW-DF2": {"copies_by_their_bonds": {"N to 1 Co and 2 Si; O to 1 Si": 6, "N to 1 Co and 1 Si; O to 1 Si": 2, "N to 1 Co and 3 Si; O to 1 Si": 1, "N to 1 Co": 1, "N to 1 Co and 1 Si": 1}, "bonds_to_the_slab_Å": {"N–Co": "1.66 to 2.07", "N–Si": "1.71 to 2.37", "O–Si": "1.68 to 1.72"}, "to_the_nearest_other_copy_Å": "2.54 to 3.05", "mean_bader_charge_e": -1.75, "work_function_eV": 6.01, "largest_move_of_a_slab_atom_Å": 1.21, "the_last_copy_is_bonded": "N to 1 Co and 1 Si", "the_last_copy's_wavenumbers_cm-1": "79 240 370 395 607 1482", "structure_Å": "N 1.64 7.13 0.85; O 2.40 6.56 2.01; N 7.61 3.83 2.08; O 7.75 3.86 3.23; N 5.28 7.36 1.41; O 6.41 6.64 1.98; N 0.83 1.27 -0.12; O 1.17 2.19 0.96; N 0.35 4.59 0.93; O -0.68 3.82 1.63; N -3.05 9.89 1.21; O -4.25 9.45 1.82; N 0.56 9.38 0.14; O -0.30 8.91 1.27; N 4.21 10.22 1.11; O 3.20 9.34 1.68; N -2.37 7.12 0.94; O -1.35 6.41 1.72; N 4.12 4.55 1.29; O 3.04 3.81 1.98; N 5.27 1.93 1.08; O 5.44 1.62 2.24"}}, {"copies": 12, "per_nm²": 10.8, "mean_of_all_copies_eV": {"rev-vdW-DF2": -1.88, "r²SCAN+rVV10": -1.93, "optB88-vdW": -1.94, "RPBE": -0.99}, "in_rev-vdW-DF2": {"copies_by_their_bonds": {"N to 1 Co and 2 Si; O to 1 Si": 4, "N to 2 Co and 2 Si; O to 1 Si": 3, "N to 1 Co and 2 Si; O to 2 Si": 1, "N to 1 Co and 1 Si; O to 1 Si": 1, "N to 1 Co and 3 Si; O to 1 Si": 1, "N to 3 Si; O to 1 Si": 1, "N to 1 Co and 1 Si": 1}, "bonds_to_the_slab_Å": {"N–Co": "1.82 to 2.31", "N–Si": "1.73 to 2.37", "O–Si": "1.66 to 2.27"}, "to_the_nearest_other_copy_Å": "2.42 to 2.86", "mean_bader_charge_e": -1.93, "work_function_eV": 6.06, "largest_move_of_a_slab_atom_Å": 1.32, "the_last_copy_is_bonded": "N to 1 Co and 2 Si; O to 1 Si", "the_last_copy's_wavenumbers_cm-1": "211 341 411 624 763 873", "structure_Å": "N 4.20 9.77 0.03; O 3.38 9.45 1.24; N -1.92 7.15 1.01; O -1.05 6.49 2.03; N 6.22 0.57 1.18; O 5.07 -0.25 1.75; N 5.48 7.82 1.39; O 6.47 7.07 2.17; N -2.96 9.40 0.02; O -3.74 9.09 1.22; N 8.00 4.84 1.32; O 7.13 3.86 2.05; N 4.63 2.79 0.33; O 3.70 2.51 1.46; N 1.57 7.61 1.73; O 2.82 7.15 2.35; N 1.58 4.21 0.29; O 1.42 5.01 1.52; N 9.43 2.44 1.50; O 9.62 2.09 2.64; N 0.39 1.31 0.74; O 1.04 2.01 1.86; N 4.33 5.68 0.37; O 4.97 5.08 1.50"}}, {"copies": 13, "per_nm²": 11.7, "mean_of_all_copies_eV": {"rev-vdW-DF2": -1.72, "r²SCAN+rVV10": -1.7, "optB88-vdW": -1.76, "RPBE": -0.89}, "in_rev-vdW-DF2": {"copies_by_their_bonds": {"N to 1 Co and 2 Si; O to 1 Si": 5, "N to 1 Co and 1 Si": 3, "N to 1 Co and 3 Si; O to 1 Si": 2, "N to 1 Si": 2, "N to 1 Co and 1 Si; O to 1 Si": 1}, "bonds_to_the_slab_Å": {"N–Co": "1.77 to 2.07", "N–Si": "1.71 to 2.38", "O–Si": "1.69 to 1.76"}, "to_the_nearest_other_copy_Å": "1.90 to 2.68", "mean_bader_charge_e": -1.51, "work_function_eV": 6.17, "largest_move_of_a_slab_atom_Å": 1.11, "the_last_copy_is_bonded": "N to 1 Si", "the_last_copy's_wavenumbers_cm-1": "162 212 258 451 538 1549", "structure_Å": "N 8.15 4.03 1.12; O 7.63 3.82 2.23; N -2.36 7.26 1.04; O -1.36 6.57 1.86; N 0.51 4.86 1.15; O -0.42 4.17 2.10; N 9.48 1.82 1.12; O 9.11 1.56 2.34; N 5.22 7.12 0.97; O 6.27 6.58 1.75; N 5.37 2.11 1.33; O 5.24 1.81 2.48; N 2.17 9.98 2.51; O 2.33 9.48 3.55; N 0.83 1.45 -0.14; O 1.02 2.35 0.97; N 4.09 4.57 1.23; O 3.08 3.75 1.92; N 2.59 0.23 1.26; O 1.37 -0.19 1.81; N 0.51 9.63 0.23; O -0.37 9.20 1.36; N 1.60 7.45 1.17; O 2.53 6.71 2.07; N 4.51 8.92 1.88; O 4.63 8.93 3.06"}}, {"copies": 14, "per_nm²": 12.6, "mean_of_all_copies_eV": {"rev-vdW-DF2": -1.21, "r²SCAN+rVV10": -1.14, "optB88-vdW": -1.19, "RPBE": -0.55}, "in_rev-vdW-DF2": {"copies_by_their_bonds": {"N to 1 Si": 8, "N to 1 Co and 1 Si": 4, "N to 1 Co": 2}, "bonds_to_the_slab_Å": {"N–Co": "1.69 to 2.00", "N–Si": "1.82 to 2.00"}, "to_the_nearest_other_copy_Å": "1.94 to 2.85", "mean_bader_charge_e": -0.56, "work_function_eV": 6.06, "largest_move_of_a_slab_atom_Å": 0.72, "the_last_copy_is_bonded": "N to 1 Si", "the_last_copy's_wavenumbers_cm-1": "113 238 306 404 596 1517", "structure_Å": "N 6.64 2.48 1.79; O 6.38 2.58 2.94; N 4.13 1.01 1.62; O 4.36 0.53 2.69; N 1.73 7.35 1.46; O 1.52 6.98 2.55; N -1.17 7.23 1.11; O -1.30 7.26 2.32; N 10.18 -0.02 1.58; O 10.38 0.48 2.63; N 8.71 2.73 1.72; O 9.09 2.58 2.83; N 2.57 3.96 1.75; O 2.94 3.37 2.71; N 4.22 7.61 1.86; O 4.70 7.27 2.87; N 1.27 0.48 1.16; O 1.21 1.02 2.25; N 7.62 5.40 0.99; O 7.97 5.16 2.14; N 4.07 5.10 1.22; O 4.91 4.94 2.11; N -0.15 4.31 1.48; O -0.25 4.33 2.64; N -4.02 8.34 1.75; O -4.12 8.38 2.93; N 1.35 10.42 1.55; O 1.12 9.88 2.59"}}], "denser_layers": "The search stopped once further copies bound over 3.5 eV more weakly than a lone one on PET-MAD. Beyond 13 in the cell further copies are unbound against NO(g) in every method, so those rows are forced packings. A real layer may saturate well before that, or take up more by rebuilding the face further.", "unevenness": "In rev-vdW-DF2 these counts lie above patches of a thinner and a denser layer: 4 (0.56 eV a cell), 6 (0.87 eV a cell). Either the copies gather into islands, or the denser layer rebuilds the face, or the cell or the search missed a lower arrangement.", "lower_structures": ["In rev-vdW-DF2, with 9 in the cell, a start in which a copy broke up ended 2.16 eV a cell lower, so that layer is at best metastable.", "In rev-vdW-DF2, with 14 in the cell, a start in which two copies came within bonding distance ended 1.18 eV a cell lower, so that layer is at best metastable."], "doubts": ["Some of these results are doubtful; see the notes after them."], "notes_on_the_results": {"doubts": ["With 4, 6, 9, 11, 12, 13 in the cell, atoms of the slab move by up to 1.4 Å, which the listed structures don't show. So those energies include a lifting of atoms or a rebuilding of the face, which wasn't searched for itself. They can lie several eV a cell above the lowest, so no further copy's energy is listed between such a row and the next."]}, "run_times": ["a search for a fragment's layers with the learned potential PET-MAD (138 atoms): 4,131 s on 16 vCPUs (AMD EPYC).", "anneals by molecular dynamics, and relaxations with a learned potential, and not DFT, 8 runs (110 to 136 atoms): 80 to 201 s each on one shared H100.", "relaxations with a learned potential, and not DFT, 8 runs (110 to 136 atoms): 2 to 3 s each on one shared H100.", "rev-vdW-DF2 relaxation of a slab in our DFT code, 33 runs (108 to 136 atoms): 32 to 795 s each on 16 vCPUs (AMD EPYC, Intel Xeon).", "rev-vdW-DF2 single point on a slab in our DFT code, with a search for lower electronic states, 10 runs (108 to 136 atoms): 19 to 700 s each on 16 vCPUs (AMD EPYC).", "r²SCAN+rVV10 single point on a slab in our DFT code, with a search for lower electronic states, 9 runs (108 to 136 atoms): 115 to 308 s each on 16 vCPUs (AMD EPYC).", "optB88-vdW single point on a slab in our DFT code, with a search for lower electronic states, 9 runs (108 to 136 atoms): 45 to 82 s each on 16 vCPUs (AMD EPYC).", "RPBE single point on a slab in our DFT code, with a search for lower electronic states, 9 runs (108 to 136 atoms): 34 to 80 s each on 16 vCPUs (AMD EPYC).", "rev-vdW-DF2 force constants of an adsorbate by finite differences in our DFT code, 8 runs (110 to 136 atoms): 219 to 350 s each on 16 vCPUs (AMD EPYC)."]}